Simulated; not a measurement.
{"formula": "Sr8Pd3Pt2", "space_group": "Cmmm", "property": "optical response and colour of a metal", "method": {"name": "r²SCAN", "program": "dft", "known_error": "In our tests on 21 metals, its reflectance near 633 nm missed the measured one by 4 percentage points in the median, but by 19 to 28 in copper, TiN and AuAl₂, and in an earlier test by 38 in VN."}, "notes": ["The spectrum is that of independent particles, without local fields or spin–orbit coupling. The free electrons' damping isn't calculated, but taken as 0.1 eV. The transitions between bands are smeared by 0.1 eV, and their lifetimes, which would smooth peaks and dips, are left out.", "A reflectance is a flat surface's at normal incidence, and the colour is that of its mirror reflection in daylight. They and ε are means over polarisations. The film is free-standing and has that mean ε, and the sunlight is AM1.5G. The sphere is far smaller than the wavelength, and a value for a range is a mean over photon energy.", "The lowest plasmon is taken as the first energy at which ε₁ rises through zero with an ε₂ under 2, or under 5 if that zero is sharp. The strongest peak of energy loss can lie far higher. Over 8 eV ε₁ often grazes zero, so the plasmon can be many eV wide, and another zero could have counted. Its energy hasn't been tested against measurement."], "structure": {"cell": {"a": 10.468, "b": 14.8, "c": 5.21}, "sites": [["Sr", "4i", 0, 0.1268, 0], ["Sr", "4i", 0, 0.3754, 0], ["Sr", "8q", 0.2477, 0.3743, 0.5], ["Pd", "2c", 0.5, 0, 0.5], ["Pd", "4g", 0.2516, 0, 0], ["Pt", "4j", 0, 0.249, 0.5]], "relaxed_in": "r²SCAN", "starting_structure": "a calculated one from the Alexandria database"}, "values": {"unscreened_plasma_energy_of_free_electrons_eV": 1.65, "least_unscreened_plasma_energy_over_polarisations_eV": 1.58, "polarisation_of_plasmon_and_onset": "none, as they are those of the mean ε", "lowest_plasmon_eV": 9.71, "interband_onset_eV": null, "reflectance_percent": {"450 nm": 46, "550 nm": 57, "633 nm": 61, "650 nm": 61}, "permittivity_at_633_nm": {"ε1": -7.4, "ε2": 13}, "interband_ε2": {"0.5 eV": 44, "0.75 eV": 36, "1 eV": 30, "1.25 eV": 28, "1.5 eV": 23, "2 eV": 12, "3 eV": 4.2, "5 eV": 4.0}, "plasmonic_quality_−ε1/ε2_at_633_nm": 0.59, "colour_CIELAB": {"L*": 80, "a*": -1, "b*": 12, "C*": 12}, "sunlight_absorbed_by_an_opaque_piece_percent": 44, "daylight_through_a_10_nm_film_percent": 42, "width_of_hyperbolic_range_eV": 0.0, "absorption_of_a_small_sphere_in_water_um2_per_um3": {"400 to 700 nm": 38, "700 to 1350 nm": 6.0}, "mean_interband_ε2_from_800_to_2500_nm": 31}, "ground_state": {"method": "r²SCAN", "program": "dft", "energy_above_hull_meV_per_atom": 40, "magnetic_order": "none"}, "notes_on_the_results": {"notes": ["The free electrons' plasma energy is 1.65 eV (1.6 along a, 1.6 along b and 1.7 along c). The mean ε₁ first rises through zero at 0.18 eV, but with an ε₂ of 102 that is too damped to count as a plasmon. The lowest zero that is sharp, or has little loss, is the plasmon at 9.71 eV. By axis, the lowest plasmons are: 5.78 eV (a zero at 0.18 eV is too damped) along a, 5.92 eV (a zero at 0.15 eV is too damped) along b and none under 8 eV (a zero at 0.22 eV is too damped) along c.", "Up to 8 eV, the mean ε₂ of the transitions between bands has local peaks of 5.4 at 3.6 eV and 3.9 at 6.6 eV. It is already over 1 at 0.3 eV, the lowest energy that is looked at, so no onset is given. A clear window, in which it stays under 1 just above the plasmon, is looked for only where the plasmon lies under 5 eV.", "At 633 nm, depending on the polarisation, it reflects 62% along a, 59% along b and 61% along c, a contrast of 3 points.", "Between 0.5 and 5 eV, a small sphere of it in water absorbs with its most prominent peak at 2.80 eV, where its cross-section for each volume is 63 μm² per μm³ and ε is −2.0 + 4.0i for the polarisation that absorbs most. The sphere's plasmon needs ε₁ near −3.5 and a small ε₂.", "From 5.21 eV to 5.62 eV, ε₁ is negative for one polarisation and positive for another, and that is the widest of several such stretches. But to count as hyperbolic it has to be larger in size than ε₂ in both, and no such range is 0.05 eV wide. Within that stretch it comes nearest at 5.32 eV, where ε is −0.16 + 3.8i along a, 0.37 + 3.5i along b and −0.36 + 3.8i along c."]}, "run_times": {"this_property": ["r²SCAN single point with independent-particle optics (13 atoms, 144 k-points, 72-point k-mesh for the optics, 260 bands, k·p interpolation between the k-points): 3.8 min on 4 vCPUs (AMD EPYC)."]}}